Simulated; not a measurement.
{"formula": "AgBi2TeO8", "space_group": "C2/m", "property": "relaxed structure and formation energy", "method": {"name": "r²SCAN", "program": "dft", "known_error": "On oxides and halides in our tests, it missed measured formation enthalpies by 0.07 eV per atom and volumes by 1% on average. Its competing phases and elements may have used any of our builds. Put on one zero, their energies agreed within 0.13 meV per atom in nine of ten, but about one magnetic run in fifty ended in another state."}, "notes": ["A learned potential took the relaxation's first steps, and DFT finished it. No distortion of lower symmetry was looked for, except any that an order of spins or orbitals brings, so the crystal may be unstable against one.", "The values with spin–orbit coupling rest on a further run, with no atom moved. All the others leave it out. In our tests on four compounds of Pb, formation energies lay 0.12 eV per atom below measured enthalpies on average without the coupling, and 0.03 below with it.", "The hull is built from a list of measured and predicted phases of these elements, in the same method. Most of those were relaxed by a learned potential and then loosely by DFT, which in a few left the potential's cell as it was.", "In our tests the cohesive energies of 22 transition metals missed by 0.4 eV per atom on average, and a compound carries its elements' errors in proportion.", "Without spin–orbit coupling, which lowers free atoms of Tl, Pb, Bi and Po, the cohesive energy is too high.", "The states at the Fermi level are averaged over about 0.1 eV.", "A label such as O1 counts that element's sites, in the structure's order.", "The formation energy is relative to fcc Ag, rhombohedral Bi, trigonal Te and O₂ molecules.", "Our list of phases has no other structure of this formula, so none was compared."], "values": {"formation_energy_eV_per_atom": -0.873, "energy_above_hull_meV_per_atom": 104, "cohesive_energy_eV_per_atom": 3.58, "band_gap_eV": 0.0, "states_at_fermi_level_per_eV_per_atom": 0.28, "unenhanced_sommerfeld_coefficient_mJ_per_K2_per_mol_of_atoms": 0.65, "density_g_per_cm3": 7.76, "volume_Å3_per_atom": 13.93, "magnetic_order": "none", "formation_energy_with_spin_orbit_eV_per_atom": -0.783, "band_gap_with_spin_orbit_eV": 0.0, "states_at_fermi_level_with_spin_orbit_per_eV_per_atom": 0.28, "dimensions_of_bonding": 3, "is_polar": false, "nearest_neighbours_Å": {"Te–O": 1.9, "Ag–O": 2.03, "Bi–O": 2.17}, "neighbours": {"Ag": "6 O (2 at 2.03, 2 at 2.14 and 2 at 2.70 Å)", "Bi": "6 O at 2.17 to 2.36 Å [BiO₆ octahedron, angles 77 to 102°]", "Te": "6 O (2 at 1.90, 2 at 1.95 and 2 at 1.98 Å) [TeO₆ octahedron, angles 84 to 96°]", "O1": "1 Ag at 2.03 Å and 2 Bi at 2.22 Å", "O2": "1 Te at 1.95 Å and 2 Bi at 2.28 Å", "O3": "1 Te at 1.98 Å, 1 Ag at 2.14 Å and 1 Bi at 2.36 Å", "O4": "1 Te at 1.90 Å, 1 Bi at 2.17 Å (Te–O–Bi 145°) and 1 Ag at 2.70 Å"}, "shortest_distances_of_other_pairs_Å": {"Bi–Bi": 3.48, "Ag–Bi": 3.69}, "lowest_mixture_of_other_formulas": [{"formula": "Bi2TeO6", "space_group": "P2_1/c", "share_of_atoms": 0.375, "formation_energy_eV_per_atom": -1.263, "structure_is_from": "our own calculations"}, {"formula": "Bi6Te2O15", "space_group": "Pnma", "share_of_atoms": 0.319, "formation_energy_eV_per_atom": -1.293}, {"formula": "Ag6TeO6", "space_group": "R-3", "share_of_atoms": 0.181, "formation_energy_eV_per_atom": -0.48, "structure_is_by_analogy": true}, {"formula": "O2", "space_group": "C2/m", "share_of_atoms": 0.125, "formation_energy_eV_per_atom": -0.028, "structure_is_from": "the Materials Project"}], "energy_above_that_mixture_meV_per_atom": 104}, "structure": {"cell": {"a": 7.071, "b": 6.807, "c": 6.977, "beta": 95.6}, "sites": [["Ag", "2a", 0, 0, 0], ["Bi", "4i", 0.4853, 0, 0.2476], ["Te", "2c", 0, 0, 0.5], ["O", "4g", 0, 0.2977, 0], ["O", "4h", 0, 0.2867, 0.5], ["O", "4i", 0.1559, 0, 0.2791], ["O", "4i", 0.207, 0, 0.6954]], "relaxed_in": "r²SCAN", "before_relaxation": {"source": "a calculated one from the Alexandria database", "space_group": "C2/m", "cell": {"a": 7.145, "b": 6.927, "c": 7.035, "beta": 94.25}, "sites": [["Ag", "2a", 0, 0, 0], ["Bi", "4i", 0.488, 0, 0.2484], ["Te", "2c", 0, 0, 0.5], ["O", "4g", 0, 0.299, 0], ["O", "4h", 0, 0.2861, 0.5], ["O", "4i", 0.1623, 0, 0.2783], ["O", "4i", 0.2013, 0, 0.6992]]}}, "notes_on_the_results": {"notes": ["Through its 6 O, Ag shares edges with 2 Te, and corners with 8 Bi. Through its 6 O, Bi shares edges with 2 Bi, and corners with 4 Ag and 4 Te. Through its 6 O, Te shares edges with 2 Ag, and corners with 8 Bi.", "No lower state came from starting with parallel or opposed spins."]}, "run_times": {"relaxation_and_ground_state": ["The learned potential PET-MAD, first guess at the structure, which DFT may not use (12 atoms): 13 s on 4 vCPUs (AMD EPYC).", "r²SCAN single point, 2 runs (12 atoms): 13 s (192 k-points, light settings) and 16 s (64 k-points, spin-polarised) on 4 vCPUs (AMD EPYC).", "r²SCAN single point, 2 runs (12 atoms): 10 s (192 k-points, spin-polarised, light settings) and 15 s (576 k-points) on 16 vCPUs.", "r²SCAN relaxation (12 atoms, 256 k-points, 11 steps): 26 s on 16 vCPUs (AMD EPYC).", "r²SCAN single point, 6 runs (spin-polarised, light settings): from 8 s (12 atoms, 192 k-points) to 15 s (24 atoms, 96 k-points) on 16 vCPUs (AMD EPYC), summing to 65 s.", "r²SCAN single point, 2 runs (12 atoms, light settings): 11 s (192 k-points) and 15 s (196 k-points) on 4 vCPUs (AMD EPYC).", "r²SCAN single point with band energies (12 atoms, 300 k-points, bands at 392 k-points): 13 s on 16 vCPUs (AMD EPYC).", "r²SCAN single point with density of states (12 atoms, 108 k-points, 864-point k-mesh for the density of states): 10 s on 16 vCPUs (AMD EPYC).", "r²SCAN+SOC single point with density of states (12 atoms, 108 k-points, 864-point k-mesh for the density of states): 33 s on 16 vCPUs (AMD EPYC).", "Together these used 50 vCPU-minutes."]}}